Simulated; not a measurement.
{"formula": "Sc2Mg2Cu", "space_group": "I4/mmm", "property": "relaxed structure and formation energy", "method": {"name": "r²SCAN", "program": "dft", "known_error": "On alloys and other crystals with few anions or none in our tests, it missed measured formation enthalpies by 0.05 eV per atom and volumes by 1.5% on average. Its competing phases and elements may have used any of our builds. Put on one zero, their energies agreed within 0.13 meV per atom in nine of ten, but about one magnetic run in fifty ended in another state."}, "notes": ["A learned potential took the relaxation's first steps, and DFT finished it. No distortion of lower symmetry was looked for, except any that an order of spins or orbitals brings, so the crystal may be unstable against one.", "The hull is built from a list of measured and predicted phases of these elements, in the same method. Most of those were relaxed by a learned potential and then loosely by DFT, which in a few left the potential's cell as it was.", "In our tests the cohesive energies of 22 transition metals missed by 0.4 eV per atom on average, and a compound carries its elements' errors in proportion.", "The states at the Fermi level are averaged over about 0.1 eV.", "The formation energy is relative to hcp Sc (ferromagnetic in r²SCAN, unlike the real metal; the moments lower that metal by about 40 meV per Sc atom), hcp Mg and fcc Cu.", "Our list of phases has no other structure of this formula, so none was compared."], "values": {"formation_energy_eV_per_atom": -0.134, "energy_above_hull_meV_per_atom": 0, "cohesive_energy_eV_per_atom": 3.21, "band_gap_eV": 0.0, "states_at_fermi_level_per_eV_per_atom": 0.51, "unenhanced_sommerfeld_coefficient_mJ_per_K2_per_mol_of_atoms": 1.21, "density_g_per_cm3": 3.24, "volume_Å3_per_atom": 20.7, "magnetic_order": "none", "dimensions_of_bonding": 3, "is_polar": false, "nearest_neighbours_Å": {"Sc–Cu": 2.79, "Mg–Mg": 3.08}, "neighbours": {"Sc": "4 Cu at 2.79 Å, 5 Sc (1 at 3.09 and 4 at 3.28 Å) and 4 Mg at 3.23 Å", "Mg": "8 Mg (4 at 3.08 and 4 at 3.28 Å) and 4 Sc at 3.23 Å [cuboctahedron]", "Cu": "8 Sc at 2.79 Å [cube]"}, "shortest_distances_of_other_pairs_Å": {"Cu–Cu": 3.28, "Mg–Cu": 3.79}, "lowest_mixture_of_other_formulas": [{"formula": "ScMg3", "space_group": "P6_3/mmc", "share_of_atoms": 0.457, "formation_energy_eV_per_atom": -0.033, "structure_is_from": "the Materials Project"}, {"formula": "Sc2MgCu2", "space_group": "P4/mbm", "share_of_atoms": 0.286, "formation_energy_eV_per_atom": -0.224, "structure_is_by_analogy": true}, {"formula": "Sc2Cu", "space_group": "Pnma", "share_of_atoms": 0.257, "formation_energy_eV_per_atom": -0.205, "structure_is_by_analogy": true}], "energy_above_that_mixture_meV_per_atom": -2}, "structure": {"cell": {"a": 3.282, "c": 19.213}, "sites": [["Sc", "4e", 0, 0, 0.4196], ["Mg", "4e", 0, 0, 0.1972], ["Cu", "2a", 0, 0, 0]], "relaxed_in": "r²SCAN", "before_relaxation": {"source": "a calculated one from the Alexandria database", "space_group": "I4/mmm", "cell": {"a": 3.267, "c": 19.601}, "sites": [["Sc", "4e", 0, 0, 0.4188], ["Mg", "4e", 0, 0, 0.1964], ["Cu", "2a", 0, 0, 0]]}}, "notes_on_the_results": {"notes": ["The relaxed crystal is itself among the listed phases, one from Alexandria.", "No lower state came from starting with parallel or opposed spins."]}, "run_times": {"relaxation_and_ground_state": ["The learned potential PET-MAD, first guess at the structure, which DFT may not use (5 atoms): 10 s on 4 vCPUs (AMD EPYC).", "r²SCAN single point, 13 runs: from 3 s (5 atoms, 324 k-points, light settings) to 37 s (10 atoms, 196 k-points, spin-polarised, light settings) on 4 vCPUs, summing to 2.7 min.", "r²SCAN relaxation, 2 runs (5 atoms): 6 s (400 k-points, 4 steps) and 7 s (1,125 k-points, 5 steps) on 4 vCPUs.", "r²SCAN single point with band energies (5 atoms, 400 k-points, bands at 198 k-points): 10 s on 4 vCPUs (AMD EPYC).", "Together these used 13 vCPU-minutes."]}}